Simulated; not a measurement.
{"formula": "Ba2TbWO6", "space_group": "C2/m", "property": "effective masses", "method": {"name": "r²SCAN+U without spin–orbit coupling or phonons, as the bare bands' conductivity masses, averaged over each edge's carriers at 300 K", "program": "Our DFT code and BoltzTraP2 26.3.1"}, "notes": ["A carrier's mass is the harmonic mean over directions.", "The distance to the next band is the least at one k-point, among the states within 0.1 eV of the edge.", "Spin–orbit coupling on its heavy atoms can change the masses markedly.", "Real 4f levels, which are left out, can lie within the gap, and then take the place of a band edge.", "The moments are held in their order, which a real crystal may have lost at 300 K. Another order, even of nearly the same energy, can halve or double a heavy mass.", "Values are capped at 50 mₑ. A heavier mass is only rough, and the interpolation's noise can make it far too light.", "These masses can depend strongly on the U, and with the same U two codes differed by a quarter in one of our tests. Real carriers in such a crystal may hop as small polarons, which are left out.", "The remaining notes are on the crystal's structure and ground state.", "Tb is calculated as trivalent, with its 4f electrons held in the core, so their moment and levels are left out. Its PAW file is pslibrary's, regenerated with an added f projector that was set by agreement with VASP.", "Tb's filled 4f level can really lie above the anions' bands, and narrow the gap greatly.", "VASP's runs for spin–orbit coupling didn't start from the ground state's filling of the orbitals, and with a U they may have ended in others.", "The gap in r²SCAN+U may be too narrow, but a U on Mo or W can also open a gap in a crystal that is really a metal.", "The ground state's values with spin–orbit coupling are our DFT code's without it, plus the changes that VASP finds in r²SCAN+U, since our DFT code can't add it with our PAW files that hold 4f electrons in the core.", "The magnetic orders were compared without spin–orbit coupling, which is strong on W, and can change which is lowest.", "r²SCAN+U can choose the wrong magnetic order, or give one to a crystal that really has none.", "A U can give moments to a compound with one d electron that really has none, as it does the metal SrVO₃, and VO₂, whose ions really pair."], "caution": "Some of these results are doubtful; see the notes after them.", "structure": {"cell": {"a": 8.482, "b": 8.533, "c": 5.93, "beta": 135.45}, "sites": [["Ba", "4g", 0, 0.2515, 0], ["Tb", "2c", 0, 0, 0.5], ["W", "2d", 0, 0.5, 0.5], ["O", "4h", 0, 0.2632, 0.5], ["O", "4i", 0.2452, 0, 0.0417], ["O", "4i", 0.289, 0, 0.5513]], "relaxed_in": "r²SCAN+U (U = 3 eV on W)", "starting_structure": "a calculated one from the Materials Project"}, "values": {"electron_mass_mₑ": 0.83, "electron_masses_by_direction_mₑ": {"normal to the ab plane": 0.55, "along b": 0.56, "along a": "over 50"}, "electron_density_of_states_mass_mₑ": 1.7, "effective_density_of_conduction_states_at_300_K_per_cm3": 5.7e+19, "distance_to_the_next_conduction_band_of_its_spin_eV": 0.12, "hole_mass_mₑ": 4.2, "hole_masses_by_direction_mₑ": {"along a": 2.8, "along b": 3.0, "normal to the ab plane": "over 50"}, "hole_density_of_states_mass_mₑ": 8.7, "effective_density_of_valence_states_at_300_K_per_cm3": 6.5e+20, "distance_to_the_next_valence_band_of_its_spin_eV": 2.32}, "ground_state": {"method": "r²SCAN+U", "program": "our DFT code", "energy_above_hull_meV_per_atom": 0, "magnetic_order_without_4f_moments": "antiferromagnetic"}, "notes_on_the_results": {"notes": ["Electrons: 0.55 mₑ normal to the ab plane, 0.56 along b and 80 along a, with a harmonic mean of 0.83. Their density-of-states mass, with all bands and valleys, is 1.73 mₑ. At the edge's own wavevector, the next band of its spin lies 0.21 eV higher. Among the states within 0.1 eV of the edge, that vertical distance falls to about 0.12 eV.", "Holes: 2.82 mₑ along a, 2.97 along b and 54 normal to the ab plane, with a harmonic mean of 4.22. Their density-of-states mass, with all bands and valleys, is 8.73 mₑ. At the edge's own wavevector, the next band of its spin lies 2.56 eV lower. Among the states within 0.1 eV of the edge, that vertical distance falls to about 2.32 eV.", "The magnetic cell is twice as large as the crystal's primitive cell. That folds the bands, so the next band can be the same one, brought from another wavevector.", "The remaining notes are on the crystal's structure and ground state.", "The lowest calculated mixture of competing phases rests on the fitted energy of W, with which that metal's compounds are usually off by 0.1 eV for each of its atoms, and seldom by over 0.3. Alloys and other metal-rich compounds of W are left out in r²SCAN+U, and one of them might lower the mixture."], "on_the_method": {"known_error": "We have no test on magnets or on bands as narrow as its holes', whose masses depend strongly on the functional and the U, and whose real carriers often hop as small polarons."}}, "run_times": {"this_property": ["Our DFT code, r²SCAN+U single point with band energies, 5 runs (20 atoms, 150 k-points, spin-polarised): from 73 s (bands at 98 k-points) to 2.8 min (bands at 300 k-points) on 16 vCPUs (Intel Xeon), summing to 10 min.", "BoltzTraP2, band interpolation and Boltzmann transport (20 atoms, 8 bands, 619 irreducible k-points): 8 s on 4 vCPUs (AMD EPYC).", "Together these used 2.8 vCPU-hours."]}}